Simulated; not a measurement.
{"formula": "BiMnO(PO4)", "space_group": "P2_1/c", "property": "phonon spectrum", "method": {"name": "harmonic phonons by finite displacements in r²SCAN+U", "program": "The DFT code for the forces and phonopy 4.13 for the interpolation, with our own scripts for the force constants and sums", "known_error": "In our tests of r²SCAN on magnetic insulators, mostly with a U, the highest optical frequency at Γ, without any longitudinal shift, was typically 1% from the measured one and at worst 35% (17 crystals), and the entropy, which lacks the spins' part, up to 22% too low (4)."}, "notes": ["The force constants are from frozen waves at 8 distinct wavevectors, on a superlattice that is at least 10 Å across.", "The LO–TO splitting is from Born charges and ε∞ found by perturbation theory with PBEsol+U, on the crystal as relaxed in PBEsol+U, with a U of 3.9 eV on Mn, so the longitudinal modes and the highest frequency are less sure than the rest.", "The optical frequencies at Γ are without the shift of the longitudinal modes.", "The sums over the modes are given whether or not the crystal survives to each temperature, and leave out anharmonicity, thermal expansion and the spins' part.", "An instability between the calculated wavevectors could be missed, as could a weak one to a uniform strain.", "The Debye temperature is that of a Debye spectrum with the same mean frequency, and can lie far from the usual one, which rests on the sound waves.", "The dispersion's lines are in the reciprocal axes of the conventional cell, and run from Γ up to the wave that doubles the primitive cell. A point with * is interpolated, which is least sure for the lowest branches, and can make a real mode imaginary. At ζ = 0 the longitudinal modes have their shift for that direction. Only the lowest and the highest modes are listed, and … stands for the rest.", "Wavevectors q are in the reciprocal axes of the conventional cell.", "The vibrations are calculated without spin–orbit coupling, which can shift them with such heavy atoms.", "The remaining notes are on the crystal's structure and ground state.", "In our tests on oxides of divalent Mn or Ni, the gap in r²SCAN with a U was mostly too narrow, by up to 1.8 eV.", "With spin–orbit coupling a gap in r²SCAN+U is usually too narrow, so it needn't be nearer the real one than the gap without.", "r²SCAN+U can choose the wrong magnetic order, or give one to a crystal that really has none."], "caution": "The crystal's structure or ground state is in some doubt; see the notes after the results.", "structure": {"cell": {"a": 5.37, "b": 11.371, "c": 7.634, "beta": 112.29}, "sites": [["Bi", "4e", 0.0643, 0.0969, 0.1861], ["Mn", "4e", 0.4432, 0.0896, 0.8119], ["P", "4e", 0.1867, 0.6501, 0.9795], ["O", "4e", 0.1198, 0.172, 0.5991], ["O", "4e", 0.2347, 0.0232, 0.9852], ["O", "4e", 0.27, 0.5783, 0.838], ["O", "4e", 0.2709, 0.5823, 0.1677], ["O", "4e", 0.3179, 0.727, 0.5078]], "relaxed_in": "r²SCAN+U (U = 1.7 eV on Mn)", "starting_structure": "a measured one from the Crystallography Open Database"}, "values": {"has_imaginary_modes": false, "highest_frequency_cm-1": 1108, "optical_frequencies_at_gamma_cm-1": [44, 58, 71, 71, 80, 85, 87, 95, 97, 113, 116, 116, 118, 120, 121, 129, 133, 136, 137, 149, 160, 165, 167, 169, 169, 181, 186, 189, 190, 190, 196, 198, 203, 208, 208, 217, 217, 222, 243, 246, 254, 265, 268, 274, 274, 305, 309, 324, 336, 380, 391, 392, 405, 417, 419, 422, 431, 436, 440, 454, 458, 513, 514, 531, 534, 540, 545, 556, 558, 562, 562, 567, 577, 584, 590, 592, 594, 945, 948, 950, 953, 982, 988, 990, 996, 999, 1009, 1011, 1018, 1020, 1040, 1049, 1101], "highest_longitudinal_frequency_at_gamma_cm-1": 1103, "frequencies_at_zone_boundary_cm-1": {"q = (0, 1/2, 0)": [30, 30, 40, 40, 68, 68, 74, 74, 86, 86, 92, 92, 115, 115, 116, 116, 124, 124, 130, 130, 145, 145, 150, 150, 162, 162, 170, 170, 184, 184, 185, 185, 194, 194, 201, 201, 208, 208, 227, 227, 241, 241, 258, 258, 272, 272, 283, 283, 305, 305, 340, 340, 383, 383, 401, 401, 416, 416, 434, 434, 437, 437, 456, 456, 519, 519, 532, 532, 545, 545, 558, 558, 562, 562, 580, 580, 590, 590, 595, 595, 948, 948, 952, 952, 985, 985, 997, 997, 1000, 1000, 1020, 1020, 1039, 1039, 1105, 1105], "q = (0, 1/2, 1/2)": [51, 51, 60, 60, 65, 65, 76, 76, 88, 88, 109, 109, 113, 113, 118, 118, 127, 127, 136, 136, 136, 136, 153, 153, 162, 162, 168, 168, 168, 168, 191, 191, 193, 193, 196, 196, 220, 220, 222, 222, 229, 229, 232, 232, 268, 268, 288, 288, 305, 305, 341, 341, 397, 397, 400, 400, 410, 410, 427, 427, 434, 434, 460, 460, 522, 522, 536, 536, 551, 551, 556, 556, 569, 569, 577, 577, 584, 584, 595, 595, 949, 949, 949, 949, 986, 986, 993, 993, 1006, 1006, 1007, 1007, 1037, 1037, 1108, 1108], "q = (1/2, 1/2, 0)": [53, 53, 61, 61, 68, 68, 75, 75, 84, 84, 105, 105, 118, 118, 120, 120, 131, 131, 136, 136, 145, 145, 151, 151, 158, 158, 165, 165, 183, 183, 188, 188, 190, 190, 202, 202, 208, 208, 226, 226, 235, 235, 254, 254, 272, 272, 277, 277, 326, 326, 336, 336, 382, 382, 396, 396, 413, 413, 438, 438, 468, 468, 492, 492, 511, 511, 526, 526, 536, 536, 543, 543, 554, 554, 578, 578, 581, 581, 601, 601, 946, 946, 950, 950, 991, 991, 997, 997, 1001, 1001, 1023, 1023, 1037, 1037, 1062, 1062], "q = (1/2, 0, 0)": [54, 60, 61, 64, 64, 75, 75, 79, 87, 91, 106, 106, 109, 113, 125, 131, 131, 132, 139, 141, 141, 145, 145, 149, 153, 156, 160, 164, 168, 176, 179, 188, 191, 197, 202, 203, 208, 217, 220, 221, 232, 247, 249, 263, 268, 273, 275, 277, 322, 331, 333, 341, 375, 388, 392, 401, 414, 421, 431, 436, 468, 468, 491, 491, 504, 525, 525, 527, 535, 538, 540, 541, 555, 557, 565, 578, 586, 586, 598, 602, 944, 948, 949, 950, 984, 994, 997, 997, 1006, 1012, 1014, 1016, 1043, 1049, 1055, 1057], "q = (1/2, 0, 1/2)": [55, 55, 66, 66, 67, 67, 74, 74, 81, 81, 100, 100, 119, 119, 121, 121, 127, 127, 132, 132, 141, 141, 160, 160, 167, 167, 173, 173, 177, 177, 180, 180, 203, 203, 206, 206, 214, 214, 215, 215, 226, 226, 250, 250, 269, 269, 279, 279, 317, 317, 335, 335, 393, 393, 399, 399, 421, 421, 435, 435, 472, 472, 493, 493, 504, 504, 527, 527, 536, 536, 545, 545, 556, 556, 572, 572, 590, 590, 595, 595, 945, 945, 950, 950, 987, 987, 997, 997, 1009, 1009, 1030, 1030, 1038, 1038, 1059, 1059], "q = (0, 0, 1/2)": [57, 57, 60, 60, 66, 66, 77, 77, 88, 88, 106, 106, 113, 113, 123, 123, 132, 132, 134, 134, 136, 136, 153, 153, 159, 159, 162, 162, 170, 170, 177, 177, 192, 192, 197, 197, 210, 210, 227, 227, 233, 233, 243, 243, 269, 269, 288, 288, 303, 303, 343, 343, 394, 394, 400, 400, 414, 414, 426, 426, 438, 438, 460, 460, 522, 522, 535, 535, 550, 550, 558, 558, 569, 569, 574, 574, 588, 588, 594, 594, 948, 948, 951, 951, 984, 984, 997, 997, 1001, 1001, 1012, 1012, 1037, 1037, 1106, 1106], "q = (1/2, 1/2, 1/2)": [58, 58, 62, 62, 72, 72, 77, 77, 78, 78, 108, 108, 116, 116, 126, 126, 130, 130, 138, 138, 143, 143, 143, 143, 163, 163, 170, 170, 175, 175, 181, 181, 199, 199, 200, 200, 214, 214, 215, 215, 236, 236, 259, 259, 274, 274, 275, 275, 316, 316, 333, 333, 399, 399, 402, 402, 413, 413, 435, 435, 472, 472, 494, 494, 504, 504, 527, 527, 536, 536, 542, 542, 560, 560, 569, 569, 593, 593, 593, 593, 948, 948, 949, 949, 991, 991, 992, 992, 1015, 1015, 1021, 1021, 1044, 1044, 1058, 1058]}, "dispersion_cm-1": {"(ζ, 0, 0)": {"ζ = 0": [0, 0, 0, 44, 58, 71, 71, 80, 85, 87, 95, 97, 113, 116, 118, 119, 120, "…", 1018, 1020, 1049, 1059, 1101], "ζ = 1/4*": [38, 39, 56, 62, 66, 72, 73, 78, 83, 85, 91, 101, 114, 116, 117, "…", 1020, 1029, 1040, 1059, 1084], "ζ = 1/2": [54, 60, 61, 64, 64, 75, 75, 79, 87, 91, 106, 106, 109, 113, 125, "…", 1016, 1043, 1049, 1055, 1057]}, "(0, ζ, 0)": {"ζ = 0": [0, 0, 0, 44, 60, 71, 71, 80, 85, 87, 95, 98, 113, 116, 116, 119, 121, "…", 1020, 1040, 1041, 1101, 1103], "ζ = 1/4*": [15, 21, 37, 40, 54, 72, 73, 79, 86, 86, 92, 96, 113, 116, 116, "…", 1020, 1039, 1040, 1103, 1104], "ζ = 1/2": [30, 30, 40, 40, 68, 68, 74, 74, 86, 86, 92, 92, 115, 115, 116, 116, 124, 124, 130, 130, 145, 145, 150, 150, 162, 162, 171, 171, 184, 184, "…", 997, 997, 1001, 1001, 1020, 1020, 1039, 1039, 1105, 1105]}, "(0, 0, ζ)": {"ζ = 0": [0, 0, 0, 44, 58, 71, 71, 80, 85, 87, 95, 97, 113, 116, 118, 118, 120, "…", 1020, 1025, 1049, 1101, 1103], "ζ = 1/4*": [34, 34, 52, 54, 64, 71, 74, 79, 84, 88, 93, 101, 110, 117, 120, "…", 1018, 1033, 1044, 1102, 1105], "ζ = 1/2": [57, 57, 60, 60, 66, 66, 77, 77, 88, 88, 106, 106, 113, 113, 123, 123, 132, 132, 134, 134, 136, 136, 153, 153, 159, 159, 162, 162, 170, 170, "…", 997, 997, 1001, 1001, 1012, 1012, 1037, 1037, 1106, 1106]}}, "density_of_states": {"bin_width_cm-1": 100, "percent_of_modes": [11, 25, 14, 7, 9, 16, 0, 0, 0, 8, 8, 0]}, "mean_frequency_cm-1": 406, "mean_frequency_by_element_cm-1": {"Bi": 106, "Mn": 189, "P": 629, "O": 464}, "debye_temperature_of_the_mean_frequency_K": 779, "widest_gap_cm-1": 341, "branch_groups": [{"branches": 64, "range_cm-1": [0, 494], "kinetic_energy_percent": {"O": 57, "Bi": 19, "Mn": 19}}, {"branches": 16, "range_cm-1": [501, 603], "kinetic_energy_percent": {"O": 80, "P": 19}}, {"branches": 4, "range_cm-1": [944, 954], "kinetic_energy_percent": {"O": 96}}, {"branches": 12, "range_cm-1": [982, 1108], "kinetic_energy_percent": {"O": 59, "P": 41}}], "zero_point_energy_meV_per_atom": 75.5, "vibrational_free_energy_meV_per_atom": {"50 K": 75, "100 K": 73, "200 K": 62, "298 K": 44, "600 K": -45, "1000 K": -218}, "vibrational_entropy_J_per_K_mol_atoms": {"50 K": 2.0, "100 K": 6.3, "200 K": 14.4, "298 K": 20.9, "600 K": 35.2, "1000 K": 47.0}, "isochoric_heat_capacity_J_per_K_mol_atoms": {"50 K": 3.9, "100 K": 8.8, "200 K": 14.7, "298 K": 18.0, "600 K": 22.4, "1000 K": 23.9}, "isochoric_specific_heat_at_298_K_J_per_g_K": 0.384, "mean_on_site_force_constant_N_per_m": {"Bi": 214, "Mn": 136, "P": 964, "O": 284}, "rms_displacement_along_one_axis_at_298_K_Å": {"Bi": 0.082, "Mn": 0.087, "P": 0.075, "O": 0.102}, "rms_displacement_along_one_axis_at_0_K_Å": {"Bi": 0.032, "Mn": 0.044, "P": 0.041, "O": 0.061}, "rms_displacement_by_axis_at_298_K_Å": {"Bi": {"a": 0.085, "b": 0.079, "c": 0.082}, "Mn": {"a": 0.083, "b": 0.089, "c": 0.091}, "P": {"a": 0.083, "b": 0.069, "c": 0.073}, "O": {"a": 0.105, "b": 0.099, "c": 0.102}}}, "ground_state": {"method": "r²SCAN+U", "program": "dft", "energy_above_hull_meV_per_atom": 0, "magnetic_order": "antiferromagnetic"}, "notes_on_the_results": {"notes": ["The zone's boundary is listed only where a wave doubles the cell. The softest mode there has 59% of its kinetic energy on Bi, 19% on O and 15% on Mn, and moves the atoms mostly along a.", "The forces are those of its calculated antiferromagnetic order at 0 K.", "The remaining notes are on the crystal's structure and ground state.", "The ground state's band edges weren't searched for again with spin–orbit coupling, so its gap with that may be too wide."]}, "run_times": {"this_property": ["r²SCAN+U single point, 218 runs (spin-polarised): from 50 s (64 atoms, 24 k-points) to 4.9 min (128 atoms, 12 k-points) on 16 vCPUs, summing to 8.8 h.", "PBEsol+U single point, 2 runs (64 atoms, spin-polarised): 18 s (12 k-points) and 35 s (48 k-points) on 16 vCPUs (AMD EPYC).", "PBEsol+U relaxation (64 atoms, 12 k-points, spin-polarised, 7 steps): 35 s on 16 vCPUs (AMD EPYC).", "PBEsol+U single point with band energies, 2 runs (64 atoms, 48 k-points, spin-polarised): 50 s (bands at 15 k-points) and 2.0 min (bands at 59 k-points) on 16 vCPUs (AMD EPYC).", "PBEsol+U DFPT permittivity and Born charges with their ground state (64 atoms, 12 k-points, 48-point k-mesh for the field's response in a reduced basis, spin-polarised): 21 min on 32 vCPUs (AMD EPYC).", "phonopy, phonon spectrum and thermal properties from given force constants (32 atoms): 24 s on 4 vCPUs (Intel Xeon).", "phonopy, phonon density of states from given force constants (32 atoms): 5 s on 4 vCPUs (AMD EPYC).", "phonopy, phonon dispersion from given force constants (32 atoms): 2 s on 4 vCPUs (Intel Xeon).", "Together these used 154 vCPU-hours."]}}